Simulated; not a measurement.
{"formula": "Na3MnGa3O8", "space_group": "R-3m", "property": "magnetic ordering temperature, exchange couplings and magnons", "method": {"name": "r²SCAN+U (U = 1.7 eV on Mn) fit to collinear orders' energies, with a classical Monte Carlo", "program": "The DFT code and UppASD 6.0.2", "known_error": "On oxides and fluorides with a U it was mostly too low, and came within a quarter of the measured ordering temperature for 7 of 9 in our first test but only 1 of 11 in a second, where it gave 0.1 to 2 times the measured one, and it was far too high for a ferromagnetic iodide."}, "notes": ["These values belong to the calculated collinear order, which may well not be the real one, and another order would have others.", "The couplings are from the energies of collinear orders, with the relaxed crystal held. 6 runs were made, in cells of up to 30 atoms. The k-meshes have 30 to 36 points.", "They are fitted to E = −Σ J e·e over pairs of unit vectors, so a positive J favours parallel spins. There are 3 couplings, out to 8.7 Å, which take in those of longer bonds. They have as many terms as there are energies, so nothing tests the fit.", "The model leaves out anisotropy, which can hold a collinear order against a small gain.", "The Curie–Weiss temperature is much rougher than an ordering temperature, and can have the wrong sign where couplings compete.", "A coupling's neighbours are the number of such pairs that an atom of its first site has, on average.", "With the same couplings, quantum spins S would have mean-field and Curie–Weiss temperatures (S + 1)/S times as large as these classical ones.", "With a U the couplings and magnons may still be too strong. Classical spins order too low, which can hide that in the temperature.", "The remaining notes are on the crystal's structure and ground state.", "In our tests on oxides, the gap in r²SCAN with a U missed measured ones by 0.5 eV on average, and was about as often too wide as too narrow.", "r²SCAN+U can choose the wrong magnetic order, or give one to a crystal that really has none."], "caution": "Some of these results are doubtful; see the notes after them.", "values": {"neel_temperature_K": null, "mean_field_temperature_K": null, "curie_weiss_temperature_K": -11, "model_keeps_the_order": false, "magnon_bandwidth_meV": null, "mean_spins_with_what_they_induce_μB": {"Mn": 3.0}, "chief_couplings": [{"pair": "Mn–Mn", "distance_Å": 5.88, "neighbours": 6, "spins": "67% opposed", "J_meV": -0.45}, {"pair": "Mn–Mn", "distance_Å": 6.37, "neighbours": 6, "spins": "67% opposed", "J_meV": -0.03}, {"pair": "Mn–Mn", "distance_Å": 8.67, "neighbours": 6, "spins": "parallel", "J_meV": 0.0}]}, "structure": {"cell": {"a": 5.876, "c": 16.187}, "sites": [["Na", "9d", 0.5, 0, 0.5], ["Mn", "3a", 0, 0, 0], ["Ga", "9e", 0.5, 0, 0], ["O", "6c", 0, 0, 0.2691], ["O", "18h", 0.1601, 0.8399, 0.0632]], "relaxed_in": "r²SCAN+U (U = 1.7 eV on Mn)", "starting_structure": "a calculated one from the Alexandria database"}, "ground_state": {"method": "r²SCAN+U", "program": "dft", "energy_above_hull_meV_per_atom": 0, "magnetic_order": "antiferromagnetic"}, "notes_on_the_results": {"notes": ["All of one atom's couplings add up to: Mn +0.96 meV. In such a sum each counts as positive where it favours this order. In the model, parallel spins lie 1.9 meV per spin above this order, with the structure held.", "Cooled in UppASD, the model ends in a spiral or canted state, 0.19 meV per spin below this order. That gain is 28.7% of the cooled state's energy. In that state the Mn–Mn pairs at 5.88 Å that are parallel in this order have a mean cosine of −0.50, and the Mn–Mn pairs at 5.88 Å that are opposed in this order have a mean cosine of −0.50.", "In a classical Monte Carlo (UppASD) the cooled state orders at 1.6 K, against 5.2 K in mean field. Since that state isn't the collinear order that was calculated, neither of its temperatures is given as a value. In one direction its order has next to no stiffness, since its layers or chains are hardly coupled or since couplings cancel, and a lone layer or chain of such spins never quite orders. So the Monte Carlo's figure is only an estimate: the temperature at which the order spreads across the finite sample that was simulated, or across one of its layers. Whether and where the real crystal orders would depend on its anisotropy and on quantum fluctuations, which are left out."]}, "run_times": {"this_property": ["r²SCAN+U single point, 4 runs (30 atoms, spin-polarised): from 11 s (30 k-points) to 16 s (36 k-points) on 16 vCPUs (Intel Xeon), summing to 55 s.", "r²SCAN+U single point, 2 runs (30 atoms, 32 k-points, spin-polarised): 22 to 23 s each on 4 vCPUs (Intel Xeon).", "UppASD, classical Heisenberg Monte Carlo temperature scan with the model's ground state (2 spins and 18 couplings per cell, supercells of some thousands of spins): 78 s on 16 vCPUs (AMD EPYC).", "Together these used 38 vCPU-minutes."]}}